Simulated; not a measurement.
{"formula": "Fe2Pd2Au", "space_group": "C2/m", "property": "magnetic ground state among collinear orders", "method": {"name": "r²SCAN", "program": "dft", "known_error": "On metals of V to Ni other than oxides and halides in our tests, it told rightly whether a magnet has a net moment or is an antiferromagnet in 82 of 96, made strong magnets' net moments 14% too large on average, and gave moments to 13 of 22 that have no magnetic order. Its competing phases and elements may have used any of our builds. Put on one zero, their energies agreed within 0.13 meV per atom in nine of ten, but about one magnetic run in fifty ended in another state."}, "notes": ["The moments are spins alone, and a site's is that within a sphere whose radius is about 0.4 of its atom's shortest bond.", "The values with spin–orbit coupling rest on a further run, with no atom moved and the spins started along c. All the others leave it out.", "Moments that are too large can reverse the polarisation's sign, as they do in iron.", "r²SCAN puts the magnetic metals Cr, Fe and Co too low in energy beside many of their compounds, so one that has been made can seem unstable, most of all where that element is among its competing phases.", "In our tests r²SCAN made most magnetic metals' net moments too large, a few by over half. A weak moment can be several times too large, and even a large one may not be real."], "caution": "Some of these results are doubtful; see the notes after them.", "structure": {"cell": {"a": 8.241, "b": 4.052, "c": 5.682, "beta": 129.81}, "sites": [["Fe", "4i", 0.4177, 0, 0.2279], ["Pd", "4i", 0.2073, 0, 0.6304], ["Au", "2a", 0, 0, 0]], "relaxed_in": "r²SCAN", "starting_structure": "a calculated one from the Alexandria database"}, "values": {"magnetic_order": "ferromagnetic", "kind_of_order_is_decided_in_this_method": true, "net_moment_μB_per_formula_unit": 7.06, "magnetisation_T": 1.13, "site_moments_μB": {"Fe": 3.28, "Pd": 0.31, "Au": 0.07}, "spin_polarisation_at_fermi_level_percent": -46, "with_spin_orbit": {"sizes_of_spin_moments_μB": {"Fe": 3.28, "Pd": 0.3}, "net_spin_moment_μB_per_formula_unit": 7.04}, "without_it_on_the_same_k_points": {"sizes_of_spin_moments_μB": {"Fe": 3.28, "Pd": 0.3}, "net_spin_moment_μB_per_formula_unit": 7.04}, "list_of_orders": [{"order": "parallel spins", "energy_meV_per_magnetic_atom": 0}, {"order": "spins opposed in none of the Fe–Fe pairs at 2.46 Å, all at 3.04 Å and all at 3.63 Å", "energy_meV_per_magnetic_atom": 84}, {"order": "spins opposed in none of the Fe–Fe pairs at 2.46 Å, none at 3.04 Å and all at 3.63 Å", "energy_meV_per_magnetic_atom": 87}, {"order": "spins opposed in none of the Fe–Fe pairs at 2.46 Å, half at 3.04 Å and none at 3.63 Å", "energy_meV_per_magnetic_atom": 92}, {"order": "spins opposed in all of the Fe–Fe pairs at 2.46 Å, half at 3.04 Å and none at 3.63 Å", "energy_meV_per_magnetic_atom": 183}]}, "ground_state": {"method": "r²SCAN", "program": "dft", "energy_above_hull_meV_per_atom": 43}, "notes_on_the_results": {"notes": ["By their coarse meshes of k-points, the list's energies can be several meV off.", "The polarisation is averaged over about 0.1 eV, and is negative since it favours the minority spin.", "This is the lowest state found from 15 collinear starts. The list's distances and energies, per Fe, are from rougher runs with fewer k-points, on the structure relaxed from parallel spins. With the two compared states relaxed and with the full k-points, the best other state lies 76 meV per Fe higher. The list leaves out further states, from +138 up."]}}